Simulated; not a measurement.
{"formula": "PtAl", "space_group": "P2_13", "property": "core-level shift in X-ray photoemission", "of": {"line": "Pt 4f", "reference": "platinum, in space group 225"}, "method": {"name": "r²SCAN without spin–orbit coupling, with a core electron lifted to the Fermi level on one atom in a supercell of 32 atoms, and the valence electrons relaxed (ΔSCF). Our own script subtracts the reference crystal's result", "program": "VASP 6.6.1", "known_error": "In our tests on 43 lines of metals it missed the measured shifts by 0.3 eV on average, and Pd's and Pt's in intermetallics were about 0.6 too high."}, "notes": ["A positive shift is a higher binding energy than the reference's. The initial-state part is from the level's depth in the ground state, and the screening part is positive where the hole is screened less well than in the reference. Satellites, vibrations and surfaces are left out.", "The level's depth is from the crystal's own cell, and the screening part from two runs of the supercell with the same settings, with the hole and without. There the hole's atom is a species of its own, and the others may have softer PAW files.", "The reference was calculated at its measured structure."], "caution": "Some of these results are doubtful; see the notes after them.", "structure": {"cell": {"a": 4.879}, "sites": [["Pt", "4a", 0.0951, 0.0951, 0.0951], ["Al", "4a", 0.4059, 0.4059, 0.4059]], "relaxed_in": "r²SCAN", "starting_structure": "a calculated one from the Materials Project"}, "values": {"binding_energy_from_the_fermi_level_eV": 72.21, "binding_energy_shift_eV": 1.14, "initial_state_part_eV": 0.29, "screening_part_eV": 0.85, "counted_from": "the Fermi level", "reference_counted_from": "the Fermi level"}, "ground_state": {"method": "r²SCAN", "program": "our DFT code", "energy_above_hull_meV_per_atom": 0, "magnetic_order": "none"}, "notes_on_the_results": {"notes": ["The supercell has few carriers with which to screen the hole, and its Fermi level rises by 0.2 eV, so the energy may be too high by up to that much.", "The remaining notes are on the crystal's structure and ground state.", "Learned potentials relaxed some other structures of this formula and put them higher, and DFT didn't calculate them, so one may still be lower.", "Spin–orbit coupling takes the ground state's density of states at the Fermi level from 0.14 to 0.17 per eV per atom."]}, "run_times": {"this_property": ["VASP, r²SCAN ground state with its core levels, 2 runs: 17 s (1 atom, 24×24×24 k-mesh) and 56 s (8 atoms, 686 k-points) on 16 vCPUs (AMD EPYC).", "VASP, r²SCAN ΔSCF core-level binding energy from a ground state and a core-hole run, 2 runs (4×4×4 k-mesh): 3.4 min (32 atoms) and 4.8 min (27 atoms) on 16 vCPUs.", "Together these used 2.5 vCPU-hours.", "Its runs, timed or not, include those on its reference."]}}